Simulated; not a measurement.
{"formula": "CrFeIr6", "space_group": "P-6m2", "property": "Bader charges", "method": {"name": "r²SCAN, with Bader's analysis of the density", "program": "our DFT code", "known_error": "In our tests on over 100 crystals, our DFT code's and VASP's mean charges of an element differed by 0.01 e in the median, and by about 0.3 e at most, in perchlorates, where our DFT code's match a calculation with all the electrons."}, "notes": ["A Bader charge is not an oxidation state: in a salt it's usually smaller, and in an alloy it also counts how the atoms share the space.", "Our own script averages the atoms' charges, and gives any maximum of the density on a bond between two like atoms of a non-metal or metalloid to those atoms.", "Electrons between the atoms, as in an electride, count as an atom's unless the density has a maximum there.", "The values leave out spin–orbit coupling.", "The remaining notes are on the crystal's structure and ground state.", "r²SCAN puts the magnetic metals Cr, Fe and Co too low in energy beside many of their compounds, so one that has been made can seem unstable, most of all where that element is among its competing phases.", "r²SCAN can give a metal moments that are too large, or that the real one lacks, and can choose the wrong order."], "values": {"mean_charges_e": {"Cr": 1.12, "Fe": 0.88, "Ir": -0.33}, "mean_basin_volumes_Å3": {"Cr": 8.7, "Fe": 8.9, "Ir": 15.4}}, "structure": {"cell": {"a": 5.419, "c": 4.316}, "sites": [["Cr", "1a", 0, 0, 0], ["Fe", "1d", "1/3", "2/3", 0.5], ["Ir", "3j", 0.4978, 0.5022, 0], ["Ir", "3k", 0.835, 0.165, 0.5]], "relaxed_in": "r²SCAN", "starting_structure": "a calculated one from the Open Quantum Materials Database"}, "ground_state": {"method": "r²SCAN", "program": "our DFT code", "energy_above_hull_meV_per_atom": 43, "magnetic_order": "ferrimagnetic"}, "run_times": {"this_property": ["Our DFT code, r²SCAN single point with Bader charges (32 atoms, 432 k-points, spin-polarised): 25 min on 16 vCPUs (AMD EPYC)."]}}